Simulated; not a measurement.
{"formula": "SrBiS2F", "space_group": "P4/nmm", "property": "band gap", "method": {"name": "HSE06, without phonons or spin–orbit coupling, but for the values that name the coupling", "program": "dft", "known_error": "In our tests on 56 compounds of Tl, Pb or Bi, HSE06 without spin–orbit coupling missed the measured gap by 0.5 eV on average, and was usually too wide."}, "notes": ["HSE06's band edges were sought on its k-mesh, at points where the ground state's bands lie at or near their edges, and where its own levels pointed to a narrower gap. So a place that symmetry doesn't fix is usually taken from those bands, and is only rough.", "The change that spin–orbit coupling makes to the gap is from HSE06 made self-consistent with it.", "The gap with the coupling is the one to compare with measurement.", "In our tests on 16 gaps under 4 eV, HSE06 with the coupling was 0.2 eV narrower than measured on average, and it can be 1 eV narrower in an ionic crystal.", "Coordinates of k are in the reciprocal axes of the conventional cell.", "The remaining notes are on the crystal's structure and ground state.", "The ground state's two gaps alone don't show whether spin–orbit coupling has inverted the bands."], "values": {"band_gap_eV": 1.22, "gap_type": "direct", "valence_top_at": "near k = (0.48, 0, 0)", "conduction_bottom_at": "near k = (0.48, 0, 0)", "least_direct_gap_eV": 1.22, "band_gap_with_spin_orbit_eV": 0.69, "least_direct_gap_with_spin_orbit_eV": 0.69}, "structure": {"origin_choice": 2, "cell": {"a": 4.03, "c": 13.905}, "sites": [["Sr", "2c", 0.25, 0.25, 0.1031], ["Bi", "2c", 0.25, 0.25, 0.6315], ["S", "2c", 0.25, 0.25, 0.3892], ["S", "2c", 0.25, 0.25, 0.81], ["F", "2a", 0.75, 0.25, 0]], "relaxed_in": "r²SCAN+rVV10", "starting_structure": "a measured one from the Crystallography Open Database"}, "measured": ["The measured optical gap is 1.07 eV, at an unstated temperature, by optical absorption, on a powder, taken here to be of the form with space group P4/nmm (Chen et al., Inorganic Chemistry, 2022).", "A measured optical gap includes the effect of vibrations, which usually narrow it, by as much as 1 eV in the widest gaps. The exciton's binding lowers it too, and only some calculations include that. It can lie above a calculated one where the gap is indirect or forbidden, or where it is read from a Tauc plot, which depends on the kind of transition that is assumed."], "ground_state": {"method": "r²SCAN+rVV10", "program": "dft", "energy_above_hull_meV_per_atom": 0, "band_gap_eV": 1.0, "band_gap_with_spin_orbit_eV": 0.49, "magnetic_order": "none"}, "run_times": {"this_property": ["HSE06 single point with band energies, 2 runs (10 atoms, bands at 1 k-point): 35 s (50 k-points) and 57 s (98 k-points) on 16 vCPUs (AMD EPYC).", "HSE06+SOC single point with band energies (10 atoms, 50 k-points, bands at 2 k-points): 2.6 min on 16 vCPUs (AMD EPYC).", "Together these used 66 vCPU-minutes."]}}